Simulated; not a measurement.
{"formula": "BaMnRuO6", "space_group": "P312", "property": "dielectric response", "method": {"name": "PBEsol+U (U = 3.9 eV on Mn and 3.5 eV on Ru) perturbation theory, at 0 K, in its magnetic order and averaged over that order's domains", "program": "dft", "known_error": "In our tests of PBEsol on magnetic insulators, nearly all with a U, the electronic permittivity was typically 17% above the measured one (17 crystals, whose mean errors ran from 5 to 40%), and the static one typically 15% off, mostly too high, and at worst by about 43% (19, many measured at room temperature), but no tested crystal had a moment on a 4d or 5d metal."}, "notes": ["The remaining notes are on the crystal's structure and ground state.", "r²SCAN+U can choose the wrong magnetic order, or give one to a crystal that really has none."], "caution": "Some of these results are doubtful; see the notes after them.", "values": {"static_permittivity": null, "electronic_permittivity": null, "ionic_permittivity": null, "refractive_index": null, "principal_refractive_indices": null, "birefringence": null, "reflectance_below_the_gap": null, "electronic_polarisability_Å3_per_formula_unit": null, "static_permittivity_tensor": null, "electronic_permittivity_tensor": null, "born_charges_e": null, "infrared_active_frequencies_cm-1": null, "permittivity_that_each_adds": null, "other_optical_frequencies_cm-1": null, "highest_polar_longitudinal_frequency_cm-1": null}, "structure": {"cell": {"a": 5.099, "c": 5.702}, "sites": [["Ba", "1a", 0, 0, 0], ["Mn", "1d", "1/3", "2/3", 0.5], ["Ru", "1f", "2/3", "1/3", 0.5], ["O", "6l", 0.0029, 0.3945, 0.6874]], "relaxed_in": "r²SCAN+U (U = 1.7 eV on Mn)", "starting_structure": "a calculated one from the Alexandria database"}, "ground_state": {"method": "r²SCAN+U", "program": "dft", "energy_above_hull_meV_per_atom": 14, "magnetic_order": "ferrimagnetic", "kind_of_order_is_decided_in_this_method": false}, "notes_on_the_results": {"notes": ["In r²SCAN+U the gap is under 0.3 eV, so the crystal was relaxed again in PBEsol+U, with a U of 3.9 eV on Mn and 3.5 eV on Ru. These results are for that crystal, and the structure that is given is the one from which it began. The new cell is 1.4% smaller, and its gap on the k-mesh is 0.25 eV.", "The numbers that follow are only as calculated, and are too unsure to count as results. In PBEsol+U the least direct gap is only 0.28 eV, under our limit of 0.3 eV, below which the response to a field may not be converged.", "The k-mesh may be coarse for the vibrations. It wasn't refined further, since a small error in their forces would change the static permittivity by under 4%.", "Electronic permittivity ε∞, with the ions held: 13.17 in the plane of a and b and 5.36 along c, with a mean of 10.56. Well below the gap and above the vibrations, the mean gives a refractive index of 3.250, and the birefringence is 1.314, with the lower index for a field along c. The least direct gap is only 0.28 eV in PBEsol+U, whose gaps are usually too narrow, so the electronic permittivity and the figures that grow with it may be too large. In our tests r²SCAN's ε∞ was 7% above measurement in GaAs, but 29% in Cu₂O, whose band edge has d states.", "Born charges in e, as means over directions: Ba +3.17 (principal values +2.68, +2.68 and +4.15), Mn +3.99 (principal values +1.21, +5.38 and +5.38), Ru +6.10 (principal values +3.07, +7.61 and +7.61), O −2.21 (principal values −3.74, −2.07 and −0.82).", "Static permittivity, with the ions free and the cell held: 25.5 in the plane of a and b and 13.0 along c, with a mean of 21.3. Of the 10.7 that the ions add to the mean permittivity, 2.74 comes from the vibration at 91 cm⁻¹ (kinetic energy 64% Ba, 15% O and 13% Ru), 1.99 from that at 462 cm⁻¹ (81% O and 17% Mn) and 1.99 from that at 101 cm⁻¹ (53% Ba and 35% O). The polar vibrations' mean frequency, weighted by what each adds and taken over inverse squares, is 137 cm⁻¹.", "Optical vibrations at Γ, without the longitudinal shift, in cm⁻¹: 91* (×2), 101*, 201* (×2), 202*, 232*, 258, 268* (×2), 345* (×2), 462* (×2), 497* (×2), 504* (×2), 523*, 594*, 602, 612* (×2), 690. Those marked * are infrared-active. The lowest optical vibration's kinetic energy is 64% Ba, 15% O and 13% Ru, and the highest one's 100% O. With the field that a long polar wave brings, the polar vibrations reach 647 cm⁻¹ at most, so the highest frequency is still the 690 of one that isn't polar.", "The remaining notes are on the crystal's structure and ground state.", "The magnetic order is undecided, since the lowest states are too close to rank with confidence.", "A distortion to a lower symmetry strains the crystal by up to 1.8% and shifts atoms by up to 0.05 Å, which is averaged out in the structure that is given.", "The crystal has moments on Ru, which has no U, and in our tests on such compounds so narrow a gap in r²SCAN+U was typically a seventh of HSE06's.", "The ground state leaves out spin–orbit coupling, which is strong on Ru, and can change or remove the moments, and with them the order and any gap."]}, "run_times": {"this_property": ["PBEsol+U single point, 14 runs (9 atoms, spin-polarised): from 8 s (45 k-points, light settings) to 30 s (384 k-points) on 4 vCPUs (Intel Xeon), summing to 3.9 min.", "PBEsol+U search for the lowest filling of the orbitals, 2 runs (9 atoms, 3×3×3 k-mesh, spin-polarised, light settings): 11 to 31 s each on 4 vCPUs (Intel Xeon).", "PBEsol+U relaxation, 2 runs (9 atoms, spin-polarised): 13 s (300 k-points, 2 steps) and 23 s (144 k-points, 9 steps) on 16 vCPUs (Intel Xeon).", "PBEsol+U single point with band energies (9 atoms, 300 k-points, bands at 277 k-points, spin-polarised): 44 s on 16 vCPUs (Intel Xeon).", "PBEsol+U single point with band energies, 2 runs (9 atoms, 300 k-points, spin-polarised): 34 s (bands at 8 k-points) and 54 s (bands at 14 k-points) on 4 vCPUs (Intel Xeon).", "PBEsol+U DFPT Γ-point phonons, permittivity and Born charges with their ground state (9 atoms, 300 k-points, 756-point k-mesh for the density and further k-points of its own for the field's response, spin-polarised): 8.1 min on 16 vCPUs (Intel Xeon).", "Together these used 2.9 vCPU-hours."]}}